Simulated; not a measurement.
{"formula": "HgCrTeO6", "space_group": "C2/c", "property": "relaxed structure and formation energy", "method": {"name": "r²SCAN", "program": "our DFT code", "known_error": "On oxides and halides in our tests, it missed measured formation enthalpies by 0.07 eV per atom and volumes by 1% on average. Its competing phases and elements may have used any of our builds. Put on one zero, their energies agreed within 0.13 meV per atom in nine of ten, but about one magnetic run in fifty ended in another state."}, "notes": ["The values with spin–orbit coupling rest on a further run, with no atom moved and the spins started along c. All the others leave it out. In our tests on six compounds, our DFT code and VASP differed by 0.01 eV per atom on average in the coupling's effect on the formation energy.", "The hull is built from a list of measured and predicted phases of these elements, in the same method. Most of those were relaxed by a learned potential and then loosely by DFT, which in a few left the potential's cell as it was.", "In our tests the cohesive energies of 22 transition metals missed by 0.4 eV per atom on average, and a compound carries its elements' errors in proportion.", "A label such as O1 counts that element's sites, in the structure's order.", "Our list of phases has no other structure of this formula, so none was compared.", "Its gap is called direct or indirect in the zone of the magnetic cell, which is twice as large as the crystal's primitive cell and folds its bands.", "r²SCAN can choose the wrong magnetic order, or give one to a crystal that really has none."], "caution": "Some of these results are doubtful; see the notes after them.", "structure": {"cell": {"a": 5.089, "b": 9.047, "c": 10.217, "beta": 96.16}, "sites": [["Hg", "4a", 0, 0, 0], ["Cr", "4e", 0, 0.3021, 0.25], ["Te", "4e", 0, 0.6217, 0.25], ["O", "8f", 0.1047, 0.4563, 0.1472], ["O", "8f", 0.1695, 0.1478, 0.1387], ["O", "8f", 0.1841, 0.2411, 0.6489]], "relaxed_in": "r²SCAN", "before_relaxation": {"source": "a calculated one from the Open Quantum Materials Database", "space_group": "C2/c", "cell": {"a": 5.101, "b": 8.991, "c": 9.813, "beta": 90.87}, "sites": [["Hg", "4a", 0, 0, 0], ["Cr", "4e", 0, 0.3382, 0.25], ["Te", "4e", 0, 0.6664, 0.25], ["O", "8f", 0.1249, 0.4989, 0.1412], ["O", "8f", 0.1858, 0.1868, 0.1392], ["O", "8f", 0.1933, 0.1913, 0.6399]]}}, "values": {"formation_energy_eV_per_atom": -1.278, "energy_above_hull_meV_per_atom": 12, "cohesive_energy_eV_per_atom": 3.86, "band_gap_eV": 0.93, "gap_is_direct": true, "least_direct_gap_eV": 0.93, "density_g_per_cm3": 6.76, "volume_Å3_per_atom": 12.99, "magnetic_order": "antiferromagnetic", "kind_of_order_is_decided_in_this_method": true, "net_moment_μB_per_formula_unit": 0.0, "formation_energy_with_spin_orbit_eV_per_atom": -1.267, "band_gap_with_spin_orbit_eV": 0.93, "dimensions_of_bonding": 3, "is_polar": false, "nearest_neighbours_Å": {"Cr–O": 1.86, "Te–O": 1.92, "Hg–O": 2.07}, "neighbours": {"Hg": "6 O (2 at 2.07, 2 at 2.67 and 2 at 2.76 Å, the nearest two 180° apart) [4 more O at 3.30 Å]", "Cr": "6 O (4 at 1.86 and 2 at 2.05 Å) [CrO₆ octahedron, uneven bonds, angles 77 to 101°]", "Te": "6 O (2 at 1.92 and 4 at 1.94 Å) [TeO₆ octahedron, angles 78 to 100°]", "O1": "1 Cr at 1.86 Å, 1 Te at 1.94 Å (Cr–O–Te 99°) and 1 Hg at 2.67 Å", "O2": "1 Te at 1.94 Å, 1 Cr at 2.05 Å and 1 Hg at 2.07 Å", "O3": "1 Cr at 1.86 Å, 1 Te at 1.92 Å (Cr–O–Te 106°) and 1 Hg at 2.76 Å"}, "shortest_distances_of_other_pairs_Å": {"Hg–Cr": 3.74}, "lowest_mixture_of_other_formulas": [{"formula": "HgTeO4", "space_group": "P2_1/c", "share_of_atoms": 0.444, "formation_energy_eV_per_atom": -0.825, "structure_is_by_analogy": true}, {"formula": "Cr2TeO6", "space_group": "P4_2/mnm", "share_of_atoms": 0.333, "formation_energy_eV_per_atom": -1.886}, {"formula": "HgCrO4", "space_group": "P2_1/c", "share_of_atoms": 0.222, "formation_energy_eV_per_atom": -1.325, "structure_is_from": "the Materials Project"}], "energy_above_that_mixture_meV_per_atom": 12}, "notes_on_the_results": {"notes": ["DFT reaches this structure both by itself and after a learned potential has taken the relaxation's first steps. No distortion of lower symmetry was looked for, except any that an order of spins or orbitals brings, so the crystal may be unstable against one.", "The crystal's relaxation moved far from the starting structure.", "Through its 6 O, Hg shares corners with 6 Cr and 6 Te. Through its 6 O, Cr shares edges with 3 Te, and corners with 6 Hg. Through its 6 O, Te shares edges with 3 Cr, and corners with 6 Hg.", "The formation energy is relative to solid Hg, antiferromagnetic bcc Cr, trigonal Te and O₂ molecules.", "Without a U, the gap in r²SCAN of a compound with moments on an open d shell can be several times too narrow."]}, "run_times": {"relaxation_and_ground_state": ["The learned potential PET-OMat, first guess at the structure, which DFT may not use (18 atoms): 11 s on 4 vCPUs (Intel Xeon).", "Our DFT code, r²SCAN single point, 9 runs: from 8 s (18 atoms, 60 k-points, light settings) to 79 s (18 atoms, 60 k-points, spin-polarised, light settings) on 4 vCPUs, summing to 6.2 min.", "Our DFT code, r²SCAN single point, 3 runs (36 atoms, spin-polarised, light settings): from 3 s to 3 s (both of those: 54 k-points) on one H100 GPU, summing to 10 s.", "Our DFT code, r²SCAN single point, 8 runs (spin-polarised): from 8 s (18 atoms, 72 k-points, light settings) to 30 s (36 atoms, 90 k-points) on 16 vCPUs, summing to 2.1 min.", "Our DFT code, r²SCAN relaxation (18 atoms, 108 k-points, spin-polarised, 10 steps): 51 s on 16 vCPUs (Intel Xeon).", "Our DFT code, r²SCAN relaxation (18 atoms, 48 k-points, spin-polarised, 10 steps): 5 s on one H100 GPU.", "Our DFT code, r²SCAN relaxation (18 atoms, 48 k-points, spin-polarised, 2 steps): 26 s on 4 vCPUs (Intel Xeon Platinum 8488C).", "Our DFT code, r²SCAN single point with band energies, 4 runs (36 atoms, spin-polarised): from 15 s (30 k-points, bands at 15 k-points) to 2.5 min (90 k-points, bands at 186 k-points) on 16 vCPUs, summing to 4.3 min.", "Our DFT code, r²SCAN+SOC single point with band energies (36 atoms, 30 k-points, bands at 15 k-points): 53 s on 16 vCPUs (AMD EPYC).", "Together these used 2.6 vCPU-hours and 15 s of an H100."]}}